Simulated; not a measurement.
{"formula": "ZnSnO3", "space_group": "Pnma", "property": "elastic stiffness", "method": {"name": "r²SCAN, from the stresses under strains of about 1% with the atoms relaxed, at 0 K", "program": "dft", "known_error": "In our tests of r²SCAN on semiconductors and insulators without moments, the bulk modulus was typically 6% from the measured one (167 crystals), and the shear modulus 4%, mostly too high (57)."}, "notes": ["The constants are the independent ones, in Voigt's notation, with x along a and y in the plane of a and b.", "The first three moduli are a polycrystal's, as Hill's means of Reuss's and Voigt's bounds, and they give the sound speeds and the Debye temperature. The hydrostatic bulk modulus is a single crystal's, in the limit of zero pressure. The minimum conductivity is Cahill's estimate of what vibrations alone would carry in the same solid fully disordered, at high temperature, and isn't the crystal's.", "An elastically stable crystal can still have unstable vibrations.", "The values leave out spin–orbit coupling.", "The remaining notes are on the crystal's structure and ground state.", "The gap of an oxide of Zn, Cd, In or tetravalent Sn in r²SCAN is often half the real one."], "caution": "The crystal's structure or ground state is in some doubt; see the notes after the results.", "values": {"bulk_modulus_GPa": 194, "shear_modulus_GPa": 89.2, "young_modulus_GPa": 232, "poisson_ratio": 0.3, "elastically_stable": true, "elastic_constants_GPa": {"C11": 349, "C12": 129, "C13": 140, "C22": 300, "C23": 122, "C33": 319, "C44": 92.3, "C55": 92.9, "C66": 71.6}, "density_g_per_cm3": 7.01, "hydrostatic_bulk_modulus_GPa": 193, "bulk_modulus_bounds_GPa": [193, 195], "shear_modulus_bounds_GPa": [88.6, 89.9], "universal_anisotropy_index": 0.08, "bulk_over_shear_modulus": 2.17, "young_moduli_along_x_y_z_GPa": [265, 234, 243], "linear_compressibilities_along_x_y_z_per_TPa": [1.42, 2.01, 1.74], "longitudinal_sound_speed_km_per_s": 6.68, "transverse_sound_speed_km_per_s": 3.57, "mean_sound_speed_km_per_s": 3.99, "debye_temperature_K": 534, "minimum_lattice_thermal_conductivity_W_per_m_K": 1.6}, "structure": {"cell": {"a": 5.323, "b": 7.809, "c": 5.292}, "sites": [["Zn", "4c", 0.0293, 0.25, 0.4927], ["Sn", "4a", 0, 0, 0], ["O", "4c", 0.4077, 0.25, 0.3735], ["O", "8d", 0.1727, 0.5701, 0.3317]], "relaxed_in": "r²SCAN", "starting_structure": "a calculated one from the Open Quantum Materials Database"}, "ground_state": {"method": "r²SCAN", "program": "dft", "energy_above_hull_meV_per_atom": 73, "magnetic_order": "none"}, "notes_on_the_results": {"notes": ["The remaining notes are on the crystal's structure and ground state.", "Another structure of this formula, one from the Materials Project in space group R3c, lies 41 meV per atom below the crystal."]}, "run_times": {"this_property": ["r²SCAN relaxation in a fixed cell for the elastic constants, 7 runs (20 atoms, 90 k-points): from 7 s (1 step) to 13 s (4 steps) on 16 vCPUs (AMD EPYC), summing to 76 s."]}}